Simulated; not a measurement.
{"material": "amorphous Hf₂Y₂O₇ on AlGaAs₂", "family": "amorphous insulators on silicon, germanium and other cubic channels", "design": {"channel": "AlGaAs2", "host": "Hf", "guest": "Y", "share": 0.5, "nitrogen": 0}, "what": "one periodic stack of amorphous Hf₂Y₂O₇ and AlGaAs₂(001), with two interfaces", "formula": "Al24Ga24Hf22Y22As40O89", "method": "A stack is periodic, with two abrupt interfaces on AlGaAs₂(001), and has no native oxide, interlayer, hydrogen or fixed charge. Both of the channel's faces end in Al and Ga. The insulator has just enough extra anions to take the electrons of the faces' cut bonds. The channel is an unstrained, ordered cell of eight atoms, and not a random alloy. The insulator was melted and quenched between the faces by the learned potential PET-MAD, with every mass set to 25 u, under restraints that keep the channel whole, its back bonds free of anions, the anions apart and the film unpolarised. Then r²SCAN relaxed it for up to about eight steps at one k-point, with the channel's inner planes held, and lined up the two sides by the potentials at their atoms. The insulator's edges are medians over 6 cells of the glass alone, which PET-MAD quenched and r²SCAN relaxed. They are from PBE0 with 1/ε∞ of exact exchange, in one snapshot of PET-MAD's zero-point and 300 K vibrations. The channel's edges are HSE06's at r²SCAN's lattice, with the valence edge raised as spin–orbit coupling raises r²SCAN's. The code is our DFT code, but for the channel's lattice and spin–orbit shift and the glass's ε∞, which are VASP's.", "check_against_measurements": {"summary": "This method failed its check, against internal photoemission from one group on 12 channels and photoemission from seven groups on silicon. Between channels, a change in the insulator's conduction edge over the channel's valence edge was 0.68 eV off (root mean square), where 0.5 was allowed and predicting no change gives 0.70. A change of insulator was 0.69 eV off for electrons, against 0.64, and 0.87 for holes, against 0.92. Without silica, both were about twice as far off as predicting no change. Against internal photoemission, the conduction edges of insulators other than silica lay 0.5 eV too low on silicon, on average, and 0.5 eV too high on germanium. Barriers for holes were 0.7 eV too high on average, and Al₂O₃'s and HfO₂'s on silicon 0.9 to 2.3 eV too high. Nine of the alloy channels weren't compared, SiGe among them. The channel's gap, which the barrier for electrons subtracts, is unchecked, as are the density, the permittivity and the bonds.", "properties": {}}, "caveats": ["The potential feels no long-range field, and it sets where the ions near the interface end up, and so the interface's dipole. Melting eight pairs again in r²SCAN moved their mean barriers by up to 0.7 eV, and the standard errors leave that out.", "A stack has a gap if r²SCAN gives it over 0.3 eV at its one k-point. The others are averaged in, and the mean is unsound if they are the majority.", "By our own rule, a cell is partly crystallised if its cations' strongest Bragg peak is over half a perfect crystal's. Glassy ones have 0.15 to 0.4 of it, and some lie between.", "The hybrid's gaps of these glasses can miss those of real films by about 2 eV either way. Silica's is 9.9 eV against a measured 8.9 (Afanas'ev and Stesmans, 2000)."], "this_stack": {"electron_barrier_ev": 1.635, "hole_barrier_ev": 2.813, "r2scan_gap_at_one_k_point_ev": 2.09}, "mean_of_all_stacks": {"electron_barrier_ev": 1.375, "hole_barrier_ev": 3.074, "percent_with_a_gap": 100.0}, "partly_crystallised": false, "strongest_bragg_peak_of_the_cations": 0.221, "mean_atom_of_the_channel_faces": {"bonds_to_insulator_anions": 2.062, "bonds_to_insulator_cations": 0.0, "bonds_along_the_face": 0.0, "share_with_under_four_bonds": 0.062}, "largest_force_left_ev_angstrom": 0.43, "quench_ps": 13.8, "structure_from_learned_potential": {"lattice_angstrom": [[11.347, 0.0, 0.0], [0.0, 11.347, 0.0], [0.0, 0.0, 30.412]], "sites_fractional": [["Al", 0.0065, 0.969, 0.4649], ["Ga", 0.2632, 0.2867, 0.4674], ["Al", 0.9937, 0.4886, 0.4692], ["Ga", 0.27, 0.7785, 0.4524], ["Al", 0.4795, 0.987, 0.4669], ["Ga", 0.7837, 0.2932, 0.4622], ["Al", 0.4771, 0.4946, 0.4908], ["Ga", 0.781, 0.7736, 0.4703], ["As", 0.1298, 0.3894, 0.4184], ["As", 0.3771, 0.1381, 0.4232], ["As", 0.1233, 0.8755, 0.4095], ["As", 0.3867, 0.6189, 0.421], ["As", 0.6195, 0.3941, 0.4273], ["As", 0.8833, 0.1264, 0.4228], ["As", 0.6296, 0.8763, 0.423], ["As", 0.8802, 0.6278, 0.4234], ["Al", 0.0046, 0.2536, 0.3741], ["Ga", 0.2559, 0.0116, 0.3725], ["Al", 0.9973, 0.7444, 0.3708], ["Ga", 0.2582, 0.5096, 0.3721], ["Al", 0.5069, 0.2572, 0.3758], ["Ga", 0.7522, 0.0036, 0.3745], ["Al", 0.5038, 0.7497, 0.3743], ["Ga", 0.7474, 0.5044, 0.3753], ["As", 0.1246, 0.125, 0.3265], ["As", 0.3754, 0.375, 0.3265], ["As", 0.1246, 0.625, 0.3265], ["As", 0.3754, 0.875, 0.3265], ["As", 0.6246, 0.125, 0.3265], ["As", 0.8754, 0.375, 0.3265], ["As", 0.6246, 0.625, 0.3265], ["As", 0.8754, 0.875, 0.3265], ["Al", 0.0, 0.0, 0.2798], ["Ga", 0.25, 0.25, 0.2798], ["Al", 0.0, 0.5, 0.2798], ["Ga", 0.25, 0.75, 0.2798], ["Al", 0.5, 0.0, 0.2798], ["Ga", 0.75, 0.25, 0.2798], ["Al", 0.5, 0.5, 0.2798], ["Ga", 0.75, 0.75, 0.2798], ["As", 0.1246, 0.375, 0.2332], ["As", 0.3754, 0.125, 0.2332], ["As", 0.1246, 0.875, 0.2332], ["As", 0.3754, 0.625, 0.2332], ["As", 0.6246, 0.375, 0.2332], ["As", 0.8754, 0.125, 0.2332], ["As", 0.6246, 0.875, 0.2332], ["As", 0.8754, 0.625, 0.2332], ["Al", 0.0, 0.25, 0.1866], ["Ga", 0.25, 0.0, 0.1866], ["Al", 0.0, 0.75, 0.1866], ["Ga", 0.25, 0.5, 0.1866], ["Al", 0.5, 0.25, 0.1866], ["Ga", 0.75, 0.0, 0.1866], ["Al", 0.5, 0.75, 0.1866], ["Ga", 0.75, 0.5, 0.1866], ["As", 0.1246, 0.125, 0.1399], ["As", 0.3754, 0.375, 0.1399], ["As", 0.1246, 0.625, 0.1399], ["As", 0.3754, 0.875, 0.1399], ["As", 0.6246, 0.125, 0.1399], ["As", 0.8754, 0.375, 0.1399], ["As", 0.6246, 0.625, 0.1399], ["As", 0.8754, 0.875, 0.1399], ["Al", 0.0055, 0.9929, 0.0921], ["Ga", 0.2566, 0.2441, 0.0929], ["Al", 0.0035, 0.5009, 0.0947], ["Ga", 0.2542, 0.7442, 0.0905], ["Al", 0.5037, 0.9945, 0.0926], ["Ga", 0.7521, 0.2456, 0.0938], ["Al", 0.4926, 0.5068, 0.0915], ["Ga", 0.7477, 0.7503, 0.0912], ["As", 0.1375, 0.384, 0.0502], ["As", 0.3793, 0.115, 0.0452], ["As", 0.1179, 0.8619, 0.0412], ["As", 0.3912, 0.6423, 0.0413], ["As", 0.6144, 0.3664, 0.047], ["As", 0.8878, 0.1263, 0.0475], ["As", 0.6208, 0.8696, 0.0423], ["As", 0.885, 0.628, 0.0446], ["Al", 0.0028, 0.2757, 0.0059], ["Ga", 0.2694, 0.9667, 0.0002], ["Al", 0.0193, 0.7205, 0.9871], ["Ga", 0.2469, 0.5252, 0.0033], ["Al", 0.5193, 0.2199, 0.9962], ["Ga", 0.7414, 0.0161, 0.0063], ["Al", 0.5011, 0.805, 0.9737], ["Ga", 0.7844, 0.4583, 0.0179], ["O", 0.9377, 0.7704, 0.9427], ["Hf", 0.6565, 0.3361, 0.5698], ["O", 0.7761, 0.9726, 0.9474], ["O", 0.2707, 0.3149, 0.7716], ["O", 0.704, 0.0389, 0.5786], ["O", 0.2457, 0.0414, 0.9463], ["O", 0.5222, 0.9768, 0.6447], ["Hf", 0.8725, 0.7465, 0.6684], ["Y", 0.7299, 0.2264, 0.7334], ["O", 0.7424, 0.722, 0.8671], ["Hf", 0.6389, 0.0642, 0.9147], ["Hf", 0.1091, 0.6772, 0.7279], ["Y", 0.2814, 0.514, 0.7932], ["O", 0.2011, 0.7562, 0.5082], ["O", 0.523, 0.6586, 0.6273], ["Y", 0.5713, 0.677, 0.5595], ["Hf", 0.5516, 0.4775, 0.7727], ["Y", 0.2269, 0.1218, 0.8044], ["O", 0.8137, 0.9749, 0.77], ["O", 0.2806, 0.4923, 0.8644], ["Y", 0.9064, 0.556, 0.8495], ["O", 0.4663, 0.6078, 0.808], ["Hf", 0.7815, 0.8223, 0.7992], ["O", 0.9507, 0.6017, 0.7038], ["O", 0.9404, 0.4572, 0.7878], ["O", 0.1192, 0.0224, 0.4962], ["Hf", 0.9344, 0.3326, 0.5575], ["O", 0.342, 0.0506, 0.5574], ["O", 0.9722, 0.1284, 0.8899], ["O", 0.5378, 0.9242, 0.9357], ["Y", 0.0552, 0.3263, 0.7575], ["O", 0.3699, 0.1674, 0.6825], ["O", 0.9958, 0.4301, 0.6118], ["Y", 0.8544, 0.072, 0.6238], ["O", 0.3958, 0.8078, 0.8633], ["O", 0.2139, 0.9929, 0.8656], ["Hf", 0.6621, 0.3458, 0.8518], ["O", 0.488, 0.0666, 0.8736], ["Y", 0.2379, 0.5768, 0.5299], ["O", 0.0685, 0.2361, 0.9567], ["O", 0.284, 0.4599, 0.9479], ["O", 0.0367, 0.0437, 0.6558], ["Hf", 0.3935, 0.0142, 0.7177], ["Hf", 0.3745, 0.9457, 0.903], ["O", 0.2672, 0.7617, 0.5971], ["Y", 0.4161, 0.8096, 0.644], ["Hf", 0.1349, 0.84, 0.6358], ["O", 0.351, 0.8525, 0.9659], ["O", 0.1978, 0.2532, 0.5218], ["O", 0.2142, 0.7268, 0.7803], ["Hf", 0.8293, 0.437, 0.6425], ["O", 0.3513, 0.4049, 0.4992], ["O", 0.4282, 0.6266, 0.5183], ["Y", 0.3365, 0.3095, 0.5744], ["O", 0.5364, 0.4476, 0.8876], ["O", 0.5472, 0.6833, 0.9452], ["O", 0.4552, 0.2659, 0.9485], ["O", 0.3612, 0.4066, 0.6559], ["Y", 0.8997, 0.6346, 0.5645], ["Y", 0.1728, 0.4732, 0.6522], ["O", 0.5197, 0.2241, 0.5797], ["O", 0.7478, 0.2437, 0.5209], ["Y", 0.5299, 0.5096, 0.6704], ["O", 0.6337, 0.1254, 0.9809], ["O", 0.155, 0.3, 0.6891], ["O", 0.8204, 0.2732, 0.6074], ["O", 0.0267, 0.826, 0.6968], ["Hf", 0.1398, 0.105, 0.5525], ["O", 0.7744, 0.7715, 0.7253], ["O", 0.8079, 0.4582, 0.5623], ["O", 0.9932, 0.7481, 0.6129], ["Hf", 0.1897, 0.1353, 0.667], ["Y", 0.7526, 0.0498, 0.5123], ["O", 0.064, 0.9803, 0.792], ["O", 0.0248, 0.4377, 0.8939], ["O", 0.8796, 0.9032, 0.4888], ["Hf", 0.2948, 0.8762, 0.546], ["O", 0.3706, 0.8872, 0.4815], ["Y", 0.9842, 0.0098, 0.7281], ["O", 0.1263, 0.6167, 0.9699], ["Hf", 0.1524, 0.543, 0.9062], ["Hf", 0.368, 0.3232, 0.7152], ["O", 0.4007, 0.505, 0.7343], ["Hf", 0.3806, 0.3665, 0.9043], ["Y", 0.5536, 0.6456, 0.8797], ["O", 0.9223, 0.8751, 0.8487], ["O", 0.8871, 0.6801, 0.7909], ["Y", 0.6679, 0.9338, 0.7004], ["O", 0.6527, 0.413, 0.6301], ["O", 0.775, 0.0942, 0.6861], ["O", 0.0372, 0.5453, 0.5205], ["O", 0.6069, 0.8494, 0.7946], ["O", 0.5639, 0.0734, 0.736], ["O", 0.7925, 0.434, 0.8827], ["O", 0.2705, 0.9456, 0.6648], ["Hf", 0.8265, 0.8493, 0.9024], ["O", 0.7109, 0.2214, 0.8971], ["O", 0.241, 0.472, 0.5859], ["Y", 0.5841, 0.0462, 0.8091], ["O", 0.968, 0.153, 0.559], ["O", 0.4559, 0.844, 0.7157], ["O", 0.2031, 0.0804, 0.7318], ["O", 0.9185, 0.3632, 0.4881], ["O", 0.805, 0.6122, 0.6305], ["O", 0.3838, 0.9942, 0.7842], ["Y", 0.9101, 0.1002, 0.8221], ["Y", 0.1143, 0.8397, 0.8358], ["O", 0.5471, 0.3374, 0.7221], ["O", 0.5646, 0.0354, 0.5107], ["O", 0.1427, 0.9404, 0.5799], ["O", 0.7212, 0.98, 0.8625], ["O", 0.7115, 0.484, 0.8039], ["O", 0.2023, 0.2036, 0.6061], ["O", 0.748, 0.7146, 0.5269], ["O", 0.8283, 0.3935, 0.7059], ["O", 0.7185, 0.204, 0.8073], ["O", 0.1513, 0.5104, 0.737], ["O", 0.0705, 0.218, 0.817], ["O", 0.5715, 0.4603, 0.5368], ["O", 0.2687, 0.2404, 0.8799], ["O", 0.8814, 0.3614, 0.9857], ["Hf", 0.8242, 0.5482, 0.749], ["O", 0.1973, 0.6802, 0.6724], ["Y", 0.8948, 0.2986, 0.9164], ["O", 0.7954, 0.8887, 0.6458], ["Y", 0.4208, 0.7926, 0.7885], ["Hf", 0.521, 0.0366, 0.5808], ["O", 0.9246, 0.1844, 0.7495], ["O", 0.0813, 0.6614, 0.866], ["Hf", 0.1449, 0.1429, 0.9081], ["O", 0.6537, 0.5571, 0.7243], ["O", 0.4714, 0.8551, 0.5697], ["O", 0.5146, 0.3433, 0.8124]]}, "structure_after_r2scan": {"lattice_angstrom": [[11.347, 0.0, 0.0], [0.0, 11.347, 0.0], [0.0, 0.0, 30.412]], "sites_fractional": [["Al", 0.996, 0.9685, 0.4652], ["Ga", 0.2605, 0.2802, 0.4717], ["Al", 0.986, 0.4785, 0.4702], ["Ga", 0.2619, 0.7707, 0.4556], ["Al", 0.4685, 0.9799, 0.4677], ["Ga", 0.7754, 0.2863, 0.4634], ["Al", 0.4723, 0.4911, 0.4924], ["Ga", 0.7711, 0.7707, 0.4697], ["As", 0.1282, 0.3834, 0.421], ["As", 0.3721, 0.1351, 0.4247], ["As", 0.12, 0.8727, 0.4119], ["As", 0.3826, 0.6164, 0.423], ["As", 0.6161, 0.3908, 0.4277], ["As", 0.8775, 0.1242, 0.4229], ["As", 0.6223, 0.8747, 0.4229], ["As", 0.8768, 0.6245, 0.4246], ["Al", 0.0024, 0.2514, 0.3745], ["Ga", 0.2522, 0.008, 0.3733], ["Al", 0.9958, 0.7427, 0.3715], ["Ga", 0.2549, 0.5055, 0.3731], ["Al", 0.5038, 0.2545, 0.3763], ["Ga", 0.7491, 0.001, 0.3743], ["Al", 0.4992, 0.746, 0.3744], ["Ga", 0.7449, 0.5011, 0.3755], ["As", 0.1246, 0.125, 0.3265], ["As", 0.3754, 0.375, 0.3265], ["As", 0.1246, 0.625, 0.3265], ["As", 0.3754, 0.875, 0.3265], ["As", 0.6246, 0.125, 0.3265], ["As", 0.8754, 0.375, 0.3265], ["As", 0.6246, 0.625, 0.3265], ["As", 0.8754, 0.875, 0.3265], ["Al", 0.0, 0.0, 0.2798], ["Ga", 0.25, 0.25, 0.2798], ["Al", 0.0, 0.5, 0.2798], ["Ga", 0.25, 0.75, 0.2798], ["Al", 0.5, 0.0, 0.2798], ["Ga", 0.75, 0.25, 0.2798], ["Al", 0.5, 0.5, 0.2798], ["Ga", 0.75, 0.75, 0.2798], ["As", 0.1246, 0.375, 0.2332], ["As", 0.3754, 0.125, 0.2332], ["As", 0.1246, 0.875, 0.2332], ["As", 0.3754, 0.625, 0.2332], ["As", 0.6246, 0.375, 0.2332], ["As", 0.8754, 0.125, 0.2332], ["As", 0.6246, 0.875, 0.2332], ["As", 0.8754, 0.625, 0.2332], ["Al", 0.0, 0.25, 0.1866], ["Ga", 0.25, 0.0, 0.1866], ["Al", 0.0, 0.75, 0.1866], ["Ga", 0.25, 0.5, 0.1866], ["Al", 0.5, 0.25, 0.1866], ["Ga", 0.75, 0.0, 0.1866], ["Al", 0.5, 0.75, 0.1866], ["Ga", 0.75, 0.5, 0.1866], ["As", 0.1246, 0.125, 0.1399], ["As", 0.3754, 0.375, 0.1399], ["As", 0.1246, 0.625, 0.1399], ["As", 0.3754, 0.875, 0.1399], ["As", 0.6246, 0.125, 0.1399], ["As", 0.8754, 0.375, 0.1399], ["As", 0.6246, 0.625, 0.1399], ["As", 0.8754, 0.875, 0.1399], ["Al", 0.0063, 0.9924, 0.0912], ["Ga", 0.2563, 0.2433, 0.092], ["Al", 0.0035, 0.4998, 0.0942], ["Ga", 0.2528, 0.7449, 0.0897], ["Al", 0.4991, 0.9978, 0.0912], ["Ga", 0.7521, 0.2456, 0.0936], ["Al", 0.4921, 0.5062, 0.0916], ["Ga", 0.7456, 0.7516, 0.0914], ["As", 0.1365, 0.3826, 0.0489], ["As", 0.3721, 0.1131, 0.0416], ["As", 0.1145, 0.8575, 0.0393], ["As", 0.3878, 0.638, 0.0409], ["As", 0.6108, 0.3653, 0.0476], ["As", 0.8885, 0.1274, 0.0473], ["As", 0.6177, 0.8709, 0.0422], ["As", 0.8799, 0.6262, 0.0458], ["Al", 0.0032, 0.2736, 0.0042], ["Ga", 0.2671, 0.9552, 0.9953], ["Al", 0.0036, 0.7159, 0.9864], ["Ga", 0.2399, 0.5266, 0.0019], ["Al", 0.5147, 0.2248, 0.9949], ["Ga", 0.7366, 0.0226, 0.0075], ["Al", 0.5134, 0.8314, 0.9684], ["Ga", 0.7812, 0.4565, 0.0184], ["O", 0.9089, 0.7604, 0.9446], ["Hf", 0.6489, 0.3303, 0.5704], ["O", 0.7573, 0.9719, 0.9492], ["O", 0.2594, 0.324, 0.7764], ["O", 0.6932, 0.0398, 0.5791], ["O", 0.2277, 0.0294, 0.9422], ["O", 0.5098, 0.9761, 0.6451], ["Hf", 0.856, 0.7426, 0.6642], ["Y", 0.7132, 0.2161, 0.7378], ["O", 0.7467, 0.6991, 0.8572], ["Hf", 0.6269, 0.0749, 0.9167], ["Hf", 0.0701, 0.6728, 0.7338], ["Y", 0.2627, 0.5217, 0.7926], ["O", 0.1947, 0.7433, 0.5117], ["O", 0.5107, 0.6559, 0.6314], ["Y", 0.5654, 0.6685, 0.5632], ["Hf", 0.5301, 0.4659, 0.7742], ["Y", 0.272, 0.1452, 0.8129], ["O", 0.7683, 0.9802, 0.7782], ["O", 0.2678, 0.4906, 0.8631], ["Y", 0.8994, 0.5535, 0.8486], ["O", 0.4492, 0.6051, 0.806], ["Hf", 0.7809, 0.8084, 0.7979], ["O", 0.9133, 0.5843, 0.697], ["O", 0.921, 0.4292, 0.79], ["O", 0.1038, 0.0202, 0.4991], ["Hf", 0.9314, 0.334, 0.5598], ["O", 0.3303, 0.042, 0.5597], ["O", 0.9534, 0.1312, 0.8896], ["O", 0.5023, 0.9762, 0.9456], ["Y", 0.0537, 0.3027, 0.7643], ["O", 0.365, 0.1647, 0.678], ["O", 0.9847, 0.4276, 0.616], ["Y", 0.8445, 0.0776, 0.6234], ["O", 0.402, 0.8072, 0.8638], ["O", 0.2062, 0.9885, 0.861], ["Hf", 0.6493, 0.349, 0.8546], ["O", 0.4737, 0.0684, 0.8704], ["Y", 0.2306, 0.56, 0.5302], ["O", 0.0635, 0.233, 0.954], ["O", 0.2813, 0.4641, 0.9464], ["O", 0.0183, 0.0461, 0.6621], ["Hf", 0.3901, 0.0189, 0.7188], ["Hf", 0.3625, 0.9491, 0.9003], ["O", 0.2577, 0.7553, 0.6024], ["Y", 0.4064, 0.8087, 0.6458], ["Hf", 0.1221, 0.8273, 0.6387], ["O", 0.3535, 0.8363, 0.9615], ["O", 0.1957, 0.248, 0.5267], ["O", 0.1944, 0.7221, 0.7799], ["Hf", 0.8159, 0.4433, 0.6431], ["O", 0.3473, 0.4008, 0.5011], ["O", 0.4209, 0.6188, 0.5225], ["Y", 0.3251, 0.3033, 0.5845], ["O", 0.5329, 0.4724, 0.8903], ["O", 0.6105, 0.7605, 0.9304], ["O", 0.4592, 0.2724, 0.9453], ["O", 0.3474, 0.3995, 0.6561], ["Y", 0.8874, 0.6341, 0.5613], ["Y", 0.1539, 0.4731, 0.6557], ["O", 0.5085, 0.2208, 0.5811], ["O", 0.7328, 0.2349, 0.5207], ["Y", 0.5143, 0.5029, 0.6722], ["O", 0.639, 0.1402, 0.9835], ["O", 0.1516, 0.2947, 0.6947], ["O", 0.8088, 0.2749, 0.6082], ["O", 0.0061, 0.8161, 0.6948], ["Hf", 0.1334, 0.0983, 0.5553], ["O", 0.7777, 0.799, 0.7245], ["O", 0.8018, 0.4549, 0.5636], ["O", 0.9798, 0.7418, 0.6119], ["Hf", 0.1765, 0.1229, 0.6722], ["Y", 0.7393, 0.0418, 0.5121], ["O", 0.0086, 0.9312, 0.7837], ["O", 0.0165, 0.435, 0.8933], ["O", 0.8702, 0.899, 0.4888], ["Hf", 0.286, 0.8658, 0.5491], ["O", 0.3602, 0.8816, 0.4844], ["Y", 0.9254, 0.9882, 0.7245], ["O", 0.1144, 0.6147, 0.9695], ["Hf", 0.1432, 0.5407, 0.9059], ["Hf", 0.3436, 0.3132, 0.7155], ["O", 0.3814, 0.4969, 0.7336], ["Hf", 0.3806, 0.3753, 0.9014], ["Y", 0.5542, 0.6621, 0.8706], ["O", 0.896, 0.8686, 0.8524], ["O", 0.8984, 0.6659, 0.7817], ["Y", 0.6502, 0.933, 0.6969], ["O", 0.6393, 0.4135, 0.6302], ["O", 0.7685, 0.0874, 0.6887], ["O", 0.0272, 0.5282, 0.5231], ["O", 0.6015, 0.8181, 0.8006], ["O", 0.558, 0.0731, 0.736], ["O", 0.7849, 0.4355, 0.8823], ["O", 0.2517, 0.9418, 0.6704], ["Hf", 0.783, 0.8318, 0.9071], ["O", 0.6987, 0.2305, 0.9005], ["O", 0.2244, 0.4672, 0.589], ["Y", 0.5856, 0.0264, 0.8104], ["O", 0.964, 0.1552, 0.5642], ["O", 0.4518, 0.8449, 0.7165], ["O", 0.2333, 0.1036, 0.7391], ["O", 0.9096, 0.3545, 0.4896], ["O", 0.7808, 0.6167, 0.6244], ["O", 0.3897, 0.9885, 0.7863], ["Y", 0.9034, 0.079, 0.8232], ["Y", 0.0922, 0.8366, 0.8348], ["O", 0.5254, 0.3265, 0.728], ["O", 0.5517, 0.0273, 0.5121], ["O", 0.1341, 0.9337, 0.5838], ["O", 0.6956, 0.9699, 0.8693], ["O", 0.6933, 0.4708, 0.8029], ["O", 0.1893, 0.1921, 0.612], ["O", 0.7345, 0.7134, 0.5263], ["O", 0.8049, 0.377, 0.7052], ["O", 0.6945, 0.2054, 0.8109], ["O", 0.1169, 0.5071, 0.7415], ["O", 0.0868, 0.1805, 0.8225], ["O", 0.5715, 0.4576, 0.5367], ["O", 0.2672, 0.2396, 0.8815], ["O", 0.8805, 0.3618, 0.9867], ["Hf", 0.8114, 0.5173, 0.7491], ["O", 0.1664, 0.6683, 0.677], ["Y", 0.8839, 0.2993, 0.9171], ["O", 0.7851, 0.8905, 0.6433], ["Y", 0.4096, 0.7911, 0.7875], ["Hf", 0.5096, 0.0346, 0.5806], ["O", 0.9154, 0.1683, 0.7555], ["O", 0.0713, 0.6587, 0.8654], ["Hf", 0.13, 0.1412, 0.9025], ["O", 0.6391, 0.5503, 0.7263], ["O", 0.4612, 0.8482, 0.5724], ["O", 0.4848, 0.3495, 0.8229]]}, "definitions": "The barrier for holes is the channel's valence edge less the insulator's, and that for electrons is the insulator's conduction edge less the channel's. By our own rule, the glass's valence edge passes over one filled level for every 20 anions, which in oxides usually puts it 0.2 to 0.7 eV under the highest, and with nitrogen can put it further. Its conduction edge passes over up to as many empty levels that are spread over fewer than ten atoms.", "run_times": ["r²SCAN and HSE06 on the channel's crystal in our DFT code (8 atoms): 41 s on 16 vCPUs (AMD EPYC).", "melt, quench and vibrations of the glass with PET-MAD, 6 runs (99 atoms): 831 to 927 s each on 4 vCPUs (Intel Xeon).", "r²SCAN relaxation of the glass in our DFT code, 6 runs (99 atoms): 112 to 301 s each on 16 vCPUs (AMD EPYC, Intel Xeon).", "levels of the glass in our DFT code, once with HSE06 and twice with dielectric-dependent PBE0, 6 runs (99 atoms): 342 to 863 s each on 16 vCPUs (AMD EPYC, Intel Xeon).", "melt and quench of the insulator on the channel with PET-MAD, 10 runs (221 atoms): 509 to 1,743 s each on 16 vCPUs (AMD EPYC, Intel Xeon).", "r²SCAN relaxation of the stack in our DFT code, 10 runs (221 atoms): 185 to 621 s each on 16 vCPUs (AMD EPYC, Intel Xeon)."]}